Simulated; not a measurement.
{"formula": "PuSb2", "space_group": "Cmce", "property": "Bader charges", "method": {"name": "r²SCAN+rVV10, with Bader's analysis of the density", "program": "our DFT code", "known_error": "In our tests on over 100 crystals, our DFT code's and VASP's mean charges of an element differed by 0.01 e in the median, and by about 0.3 e at most, in perchlorates, where our DFT code's match a calculation with all the electrons."}, "notes": ["Sites are numbered by element in the order of the structure's list, and are given only where an element's atoms differ by 0.05 e or more.", "A Bader charge is not an oxidation state: in a salt it's usually smaller, and in an alloy it also counts how the atoms share the space.", "Our own script averages the atoms' charges, and gives any maximum of the density on a bond between two like atoms of a non-metal or metalloid to those atoms.", "Electrons between the atoms, as in an electride, count as an atom's unless the density has a maximum there.", "The values leave out spin–orbit coupling.", "The remaining notes are on the crystal's structure and ground state.", "A partly filled 5f shell has several states in r²SCAN, and a calculation can end in one that is up to 0.1 eV per atom above the lowest, with another gap and another ranking of the magnetic orders. In our tests, r²SCAN's volumes for metals with moments on plutonium ran from 6% too small to 10% too large.", "The ground state's moments on plutonium are the spins alone, without the orbital moments that spin–orbit coupling brings. The real moments on plutonium, and their order, may be quite different, and in many such metals they vanish.", "DFT can miss strong correlation in the 5f bands of plutonium, so the real states at the Fermi level may be quite different.", "r²SCAN+rVV10 can give a metal moments that are too large, or that the real one lacks, and can choose the wrong order."], "caution": "The crystal's structure or ground state is in some doubt; see the notes after the results.", "structure": {"cell": {"a": 6.202, "b": 6.107, "c": 17.607}, "sites": [["Pu", "8f", 0, 0.1389, 0.1087], ["Sb", "8e", 0.25, 0.3796, 0.25], ["Sb", "8f", 0, 0.1424, 0.4351]], "relaxed_in": "r²SCAN+rVV10", "starting_structure": "a calculated one from the Materials Project"}, "values": {"mean_charges_e": {"Pu": 1.33, "Sb": -0.67}, "charges_of_unlike_sites_e": {"Sb1": -0.46, "Sb2": -0.87}, "mean_basin_volumes_Å3": {"Pu": 22.5, "Sb": 30.4}}, "ground_state": {"method": "r²SCAN+rVV10", "program": "our DFT code", "energy_above_hull_meV_per_atom": 0, "magnetic_order": "antiferromagnetic"}, "notes_on_the_results": {"notes": ["The remaining notes are on the crystal's structure and ground state.", "One compound that might be among its lowest competing phases, Pu₂Sb₅ (structure by analogy, space group P2_1/m, with 28 atoms in its primitive cell), went uncalculated, so the energy above the hull may be too low.", "Learned potentials relaxed some other structures of this formula and put them higher, and DFT didn't calculate them, so one may still be lower."]}, "run_times": {"this_property": ["Our DFT code, r²SCAN+rVV10 single point with Bader charges (24 atoms, 128 k-points, spin-polarised): 2.1 min on 16 vCPUs (AMD EPYC)."]}}